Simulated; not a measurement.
{"material": "Ni(001) on ZrO₂(100) (polar orthorhombic hafnia structure)", "family": "metal films on oxides and halides", "design": {"metal": "Ni(001)", "substrate": "o-ZrO2(100)"}, "interface": "Ni(001) on ZrO₂(100) (polar orthorhombic hafnia structure)", "metal_structure": "fcc", "model": "A clean film on a clean face, at 0 K. It is strained to a common cell with at least six of its atoms to a layer, and never to a smaller one or a multiple of that, even where the two lattices match, so it usually meets the face at many different sites. The work of adhesion is the work to part them, or twice the metal's surface energy if that is less. The contact angle follows from it by the Young–Dupré equation.", "method": "r²SCAN+rVV10 with PAW at 450 eV, in the DFT code. The learned potential PET-MAD searched for the face's reconstruction and the film's placing, and DFT relaxed the lowest that it found, with the ceramic's lower half held and the film's outer layers rigid. There is no dipole correction. Each material's crystal and surface energy, and an insulator's band edges, were calculated once beforehand, and aren't among this design's timed runs.", "check_against_measurements": {"summary": "The work of adhesion was compared with published wetting, mostly read at second hand (Harding 1970, Ogino 1973, Li 1992, Gladkikh 2015, and others). Nearly all is of liquid drops, whose works were divided by 0.78, the median ratio of the liquids' measured tensions to the calculated surface energies. On 46 pairs, changes were 0.73 J/m² off, against 0.84 for predicting none, but changes of substrate alone were no better than predicting none, and Fe, Co and Ni on silica came out about 1 J/m² too low. So the least change is supported only for a change of metal. A single contact angle, fitted to all pairs, does better, at 0.60. Pairs that reacted in the laboratory were left out, though some are allowed here, such as Ti on MgO. The angle was not scored, and the height and the barrier are unchecked. Three pairs that were found later, on Y₂O₃ and BaTiO₃, were missed by 0.4 to 0.6 J/m², and leave those figures nearly as they are. Only 16 of the listed crystals were compared, so the rest are unchecked, as are films of Sb, Bi and compounds.", "properties": {"work of adhesion": {"bar": "missed, with an error in a change of 0.73 J/m² where at most 0.45 was allowed, and 73% of signs right where 80% were needed", "least_change_taken_as_resolved": "0.8 J/m²"}}, "failed": {"a work of adhesion's change between two substrates": "an error in a change of 0.68 J/m², against a bar of 0.45 and 0.60 for predicting no change"}}, "warnings": ["The pair was screened for reactions by a potential with no spin, which can miss this metal's."], "work_of_adhesion_J_per_m2": 1.82, "work_to_part_J_per_m2": 1.82, "work_to_part_before_sides_relax_J_per_m2": 2.24, "work_to_part_by_PET_MAD_J_per_m2": 1.42, "given_back_as_sides_relax_J_per_m2": {"film": 0.11, "ceramic": 0.31}, "contact_angle_degrees": 112, "metal_surface_energy_J_per_m2": 2.91, "ceramic_surface_energy_mean_of_both_faces_J_per_m2": 1.82, "first_layer_above_highest_ceramic_atom_angstrom": 1.52, "first_layer_to_nearest_ceramic_atom": {"Ni–O": {"least_angstrom": 1.91, "mean_angstrom": 2.21, "film_atoms": 9, "film_atoms_near_the_least": 7, "near_means_within_angstrom": 0.35}, "Ni–Zr": {"least_angstrom": 2.64, "mean_angstrom": 2.97, "film_atoms": 9, "film_atoms_near_the_least": 4, "near_means_within_angstrom": 0.35}}, "in_the_top_angstrom_of_a_cell_of_the_bare_face": "2 O and 1 Zr", "area_angstrom2": 51.5, "film_principal_strains": [-0.0222, -0.0266], "angle_as_laid_between_film_shortest_in_plane_bond_and_face_shortest_repeat_degrees": 44.9, "k_mesh": [4, 4, 1], "electron_barrier_with_HSE06_edges_eV": 1.54, "ceramic_HSE06_gap_on_its_mesh_eV": 5.52, "barrier_range_over_the_middle_atoms_eV": 0.24, "barrier_definition": "The bulk's HSE06 conduction edge, lined up on the electrostatic potential at the slab's middle atoms, less the slab's r²SCAN+rVV10 Fermi level. The range is the span of those atoms' line-ups. That span is between single sites of a thin, relaxed slab, and isn't the mean's error. In 173 test designs the innermost atoms alone moved the mean by at most about 0.25 eV.", "bulk_HSE06_and_r2SCAN_edges_seconds_on_16_CPUs": 137, "crystals": ["ZrO₂ is indexed in Pca21, with a = 5.271 Å, b = 5.061 Å, c = 5.084 Å, as DFT relaxed it. It started from the Materials Project's entry mp-556605, which PET-MAD relaxed first."], "structure_relaxed_by_PET_MAD": {"cell_angstrom": [[5.061, 5.084, 0.0], [-5.061, 5.084, 0.0], [0.0, 0.0, 27.794]], "elements": ["O", "O", "O", "O", "Zr", "Zr", "Zr", "Zr", "O", "O", "O", "O", "O", "O", "O", "O", "Zr", "Zr", "Zr", "Zr", "O", "O", "O", "O", "O", "O", "O", "O", "Zr", "Zr", "Zr", "Zr", "O", "O", "O", "O", "O", "O", "O", "O", "Zr", "Zr", "Zr", "Zr", "O", "O", "O", "O", "Ni", "Ni", "Ni", "Ni", "Ni", "Ni", "Ni", "Ni", "Ni", "Ni", "Ni", "Ni", "Ni", "Ni", "Ni", "Ni", "Ni", "Ni", "Ni", "Ni", "Ni", "Ni", "Ni", "Ni", "Ni", "Ni", "Ni", "Ni", "Ni", "Ni", "Ni", "Ni", "Ni", "Ni", "Ni", "Ni"], "positions_angstrom": [[0.03, 6.371, 5.5], [0.03, 1.287, 5.5], [2.5, 4.002, 5.714], [-2.561, 4.002, 5.714], [1.214, 2.564, 6.45], [1.214, 7.648, 6.45], [3.838, 5.182, 6.616], [-1.223, 5.182, 6.616], [-2.308, 6.746, 7.29], [2.753, 6.746, 7.29], [0.113, 3.856, 7.591], [0.113, 8.94, 7.591], [0.116, 1.322, 8.09], [0.116, 6.406, 8.09], [2.794, 4.3, 8.458], [-2.267, 4.3, 8.458], [-1.218, 7.666, 9.055], [-1.218, 2.582, 9.055], [1.164, 5.119, 9.337], [-3.898, 5.119, 9.337], [-2.884, 6.916, 9.902], [2.177, 6.916, 9.902], [-0.193, 8.898, 10.425], [-0.193, 3.814, 10.425], [-0.193, 6.356, 10.615], [-0.193, 1.271, 10.615], [2.196, 4.345, 11.154], [-2.868, 4.333, 11.144], [1.165, 2.553, 11.671], [1.165, 7.631, 11.665], [3.874, 5.104, 11.966], [-1.197, 5.103, 11.966], [-2.272, 6.844, 12.616], [2.76, 6.807, 12.656], [0.139, 3.841, 12.966], [0.148, 8.921, 12.98], [0.117, 1.291, 13.372], [0.117, 6.372, 13.371], [2.895, 4.296, 13.818], [-2.208, 4.281, 13.792], [-1.202, 7.674, 14.363], [-1.22, 2.594, 14.371], [1.245, 5.116, 14.545], [-3.869, 5.07, 14.565], [-2.709, 6.637, 15.312], [2.353, 6.683, 15.416], [0.296, 8.57, 15.524], [0.341, 3.508, 15.439], [-0.351, 11.003, 17.075], [1.291, 9.301, 17.053], [-2.002, 12.701, 16.984], [-2.008, 9.325, 17.122], [-0.389, 7.573, 16.997], [-3.675, 11.009, 17.009], [1.351, 12.698, 16.81], [3.013, 10.959, 16.916], [-0.362, 14.459, 16.969], [-0.333, 12.716, 18.754], [1.339, 11.018, 18.76], [3.022, 9.314, 18.733], [-2.029, 11.022, 18.817], [-0.352, 9.298, 18.826], [1.339, 7.61, 18.81], [-3.723, 9.308, 18.765], [-2.058, 7.598, 18.759], [-0.356, 5.924, 18.736], [-0.35, 11.005, 20.561], [1.338, 9.31, 20.561], [-2.037, 12.7, 20.561], [-2.037, 9.31, 20.561], [-0.35, 7.616, 20.561], [-3.724, 11.005, 20.561], [1.338, 12.7, 20.561], [3.025, 11.005, 20.561], [-0.35, 14.395, 20.561], [-0.35, 12.7, 22.294], [1.338, 11.005, 22.294], [3.025, 9.31, 22.294], [-2.037, 11.005, 22.294], [-0.35, 9.31, 22.294], [1.338, 7.616, 22.294], [-3.724, 9.31, 22.294], [-2.037, 7.616, 22.294], [-0.35, 5.921, 22.294]]}, "structure_relaxed_by_DFT": {"cell_angstrom": [[5.061, 5.084, 0.0], [-5.061, 5.084, 0.0], [0.0, 0.0, 27.794]], "elements": ["O", "O", "O", "O", "Zr", "Zr", "Zr", "Zr", "O", "O", "O", "O", "O", "O", "O", "O", "Zr", "Zr", "Zr", "Zr", "O", "O", "O", "O", "O", "O", "O", "O", "Zr", "Zr", "Zr", "Zr", "O", "O", "O", "O", "O", "O", "O", "O", "Zr", "Zr", "Zr", "Zr", "O", "O", "O", "O", "Ni", "Ni", "Ni", "Ni", "Ni", "Ni", "Ni", "Ni", "Ni", "Ni", "Ni", "Ni", "Ni", "Ni", "Ni", "Ni", "Ni", "Ni", "Ni", "Ni", "Ni", "Ni", "Ni", "Ni", "Ni", "Ni", "Ni", "Ni", "Ni", "Ni", "Ni", "Ni", "Ni", "Ni", "Ni", "Ni"], "positions_angstrom": [[0.03, 6.371, 5.5], [0.03, 1.287, 5.5], [2.5, 4.002, 5.714], [-2.561, 4.002, 5.714], [1.214, 2.564, 6.45], [1.214, 7.648, 6.45], [3.838, 5.182, 6.616], [-1.223, 5.182, 6.616], [-2.308, 6.746, 7.29], [2.753, 6.746, 7.29], [0.113, 3.856, 7.591], [0.113, 8.94, 7.591], [0.116, 1.322, 8.09], [0.116, 6.406, 8.09], [2.794, 4.3, 8.458], [-2.267, 4.3, 8.458], [-1.218, 7.666, 9.055], [-1.218, 2.582, 9.055], [1.164, 5.119, 9.337], [-3.898, 5.119, 9.337], [-2.884, 6.916, 9.902], [2.177, 6.916, 9.902], [-0.193, 8.898, 10.425], [-0.193, 3.814, 10.425], [-0.193, 6.356, 10.615], [-0.193, 1.271, 10.615], [2.193, 4.357, 11.13], [-2.873, 4.344, 11.128], [1.154, 2.561, 11.695], [1.156, 7.636, 11.69], [3.864, 5.111, 11.982], [-1.211, 5.116, 11.992], [-2.266, 6.867, 12.595], [2.763, 6.823, 12.632], [0.148, 3.864, 12.944], [0.154, 8.936, 12.965], [0.115, 1.3, 13.366], [0.113, 6.388, 13.377], [2.908, 4.314, 13.813], [-2.194, 4.301, 13.799], [-1.196, 7.696, 14.388], [-1.206, 2.606, 14.389], [1.265, 5.142, 14.556], [-3.87, 5.079, 14.575], [-2.73, 6.665, 15.277], [2.337, 6.729, 15.371], [0.305, 8.572, 15.506], [0.355, 3.524, 15.401], [-0.353, 11.018, 17.112], [1.319, 9.326, 17.1], [-2.014, 12.723, 17.035], [-2.022, 9.327, 17.154], [-0.381, 7.584, 17.052], [-3.698, 11.014, 17.07], [1.354, 12.706, 16.803], [3.041, 10.966, 16.924], [-0.382, 14.472, 16.977], [-0.332, 12.725, 18.775], [1.341, 11.03, 18.779], [3.022, 9.319, 18.79], [-2.029, 11.03, 18.828], [-0.35, 9.314, 18.834], [1.339, 7.621, 18.841], [-3.724, 9.315, 18.782], [-2.055, 7.611, 18.784], [-0.354, 5.934, 18.792], [-0.348, 11.016, 20.601], [1.339, 9.321, 20.601], [-2.036, 12.71, 20.601], [-2.036, 9.321, 20.601], [-0.348, 7.626, 20.601], [-3.723, 11.016, 20.601], [1.339, 12.71, 20.601], [3.026, 11.016, 20.601], [-0.348, 14.405, 20.601], [-0.348, 12.711, 22.335], [1.339, 11.016, 22.335], [3.026, 9.321, 22.335], [-2.036, 11.016, 22.335], [-0.348, 9.321, 22.335], [1.339, 7.626, 22.335], [-3.723, 9.321, 22.335], [-2.036, 7.626, 22.335], [-0.348, 5.932, 22.335]]}, "run_times": ["search of a film's placings with PET-MAD (84 atoms): 79 s on 16 vCPUs (AMD EPYC).", "r²SCAN+rVV10 relaxation of a slab, 5 runs (36 to 84 atoms): 51 to 952 s each on 16 vCPUs (AMD EPYC, Intel Xeon).", "r²SCAN+rVV10 levels of a slab (84 atoms): 131 s on 16 vCPUs (AMD EPYC)."]}